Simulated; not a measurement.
{"formula": "CaSc2Te4", "space_group": "Cmcm", "property": "relaxed structure and formation energy", "method": {"name": "r²SCAN+rVV10", "program": "dft"}, "notes": ["A learned potential took the relaxation's first steps, and DFT finished it. No distortion of lower symmetry was looked for, except any that an order of spins or orbitals brings, so the crystal may be unstable against one.", "The values with spin–orbit coupling rest on a further run, with no atom moved. All the others leave it out.", "The hull is built from a list of measured and predicted phases of these elements, in the same method. Most of those were relaxed by a learned potential and then loosely by DFT, which in a few left the potential's cell as it was.", "In our tests the cohesive energies of 22 transition metals missed by 0.4 eV per atom on average, and a compound carries its elements' errors in proportion.", "A label such as Te1 counts that element's sites, in the structure's order.", "The formation energy is relative to fcc Ca, hcp Sc (ferromagnetic in r²SCAN+rVV10, unlike the real metal; the moments lower that metal by about 40 meV per Sc atom) and trigonal Te.", "With spin–orbit coupling a gap in r²SCAN+rVV10 is usually too narrow, so it needn't be nearer the real one than the gap without."], "caution": "Some of these results are doubtful; see the notes after them.", "values": {"formation_energy_eV_per_atom": -1.54, "energy_above_hull_meV_per_atom": 41, "cohesive_energy_eV_per_atom": 4.49, "band_gap_eV": 0.25, "gap_is_direct": false, "least_direct_gap_eV": 0.7, "density_g_per_cm3": 5.13, "volume_Å3_per_atom": 29.6, "magnetic_order": "none", "formation_energy_with_spin_orbit_eV_per_atom": -1.531, "band_gap_with_spin_orbit_eV": 0.06, "least_direct_gap_with_spin_orbit_eV": 0.51, "dimensions_of_bonding": 3, "is_polar": false, "nearest_neighbours_Å": {"Sc–Te": 2.85, "Ca–Te": 3.11}, "neighbours": {"Ca": "8 Te (2 at 3.11, 4 at 3.25 and 2 at 3.95 Å) [1 more Te at 4.56 Å]", "Sc": "6 Te (1 at 2.85, 2 at 2.90 and 3 at 2.95 Å) [ScTe₆ octahedron, angles 86 to 94°]", "Te1": "4 Sc at 2.95 Å and 2 Ca at 3.95 Å", "Te2": "2 Sc at 2.85 Å and 2 Ca at 3.11 Å", "Te3": "3 Sc (2 at 2.90 and 1 at 2.95 Å) and 2 Ca at 3.25 Å"}, "lowest_mixture_of_other_formulas": [{"formula": "Sc2Te3", "space_group": "Fddd", "share_of_atoms": 0.714, "formation_energy_eV_per_atom": -1.442, "structure_is_from": "the Materials Project"}, {"formula": "CaTe", "space_group": "Fm-3m", "share_of_atoms": 0.286, "formation_energy_eV_per_atom": -1.927, "structure_is_from": "the Materials Project"}], "energy_above_that_mixture_meV_per_atom": 41}, "structure": {"cell": {"a": 4.175, "b": 13.711, "c": 14.478}, "sites": [["Ca", "4c", 0, 0.1149, 0.25], ["Sc", "8f", 0, 0.3661, 0.0684], ["Te", "4a", 0, 0, 0], ["Te", "4c", 0, 0.4472, 0.25], ["Te", "8f", 0, 0.2727, 0.6149]], "relaxed_in": "r²SCAN+rVV10", "before_relaxation": {"source": "a calculated one from the Alexandria database", "space_group": "Cmcm", "cell": {"a": 4.197, "b": 13.777, "c": 14.592}, "sites": [["Ca", "4c", 0, 0.1147, 0.25], ["Sc", "8f", 0, 0.3663, 0.0684], ["Te", "4a", 0, 0, 0], ["Te", "4c", 0, 0.4467, 0.25], ["Te", "8f", 0, 0.2726, 0.6146]]}}, "notes_on_the_results": {"notes": ["With a gap as narrow as this crystal's, r²SCAN+rVV10 can put the wrong valley lowest, as it does in Ge.", "Through its 8 Te, Ca shares faces with 2 Ca, edges with 10 Sc, and corners with 2 Ca and 4 Sc. Through its 6 Te, Sc shares edges with 5 Ca and 5 Sc, and corners with 2 Ca and 3 Sc (Sc–Te–Sc 134 to 180°).", "Another structure of this formula, one built by analogy in space group Pnma, lies 16 meV per atom below the crystal. That structure has a formation energy of −1.556 eV per atom and 29.6 Å³ per atom, and is listed with 28 atoms in its primitive cell. On its own mesh of k-points, that structure's gap is 0.7 eV in r²SCAN+rVV10 (a full calculation, which looks between those k-points, may find it up to 1 eV narrower, or closed).", "No moments survive from a start with parallel spins.", "The band gap is indirect, from Γ to the zone-boundary point k = (0, 1, 0). The least direct gap lies at Γ. Here k is in the reciprocal axes of the conventional cell.", "In r²SCAN+rVV10, a gap as narrow as this crystal's is often half the real one, or less."], "on_the_method": {"known_error": "On compounds with a large volume per atom in our tests, it missed measured formation enthalpies by 0.06 eV per atom and volumes by 1.7% on average. Its competing phases and elements may have used any of our builds. Put on one zero, their energies agreed within 0.13 meV per atom in nine of ten, but about one magnetic run in fifty ended in another state."}}, "run_times": {"relaxation_and_ground_state": ["The learned potential PET-MAD, first guess at the structure, which DFT may not use (14 atoms): 12 s on 4 vCPUs (Intel Xeon).", "r²SCAN+rVV10 single point, 5 runs (14 atoms): from 11 s (40 k-points, light settings) to 23 s (96 k-points) on 4 vCPUs, summing to 79 s.", "r²SCAN+rVV10 relaxation (14 atoms, 48 k-points, 5 steps): 10 s on 16 vCPUs (AMD EPYC).", "r²SCAN+rVV10 single point with band energies, 2 runs (14 atoms, 80 k-points): 8 s (bands at 8 k-points) and 20 s (bands at 84 k-points) on 16 vCPUs (AMD EPYC).", "r²SCAN+rVV10+SOC single point with band energies, 2 runs (14 atoms, 40 k-points): 17 s (bands at 11 k-points) and 19 s (with a search for the band edges over many further k-points) on 16 vCPUs (AMD EPYC).", "Together these used 26 vCPU-minutes."]}}